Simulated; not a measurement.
{"formula": "Ba2PdGa3Sn4", "space_group": "P-4m2", "property": "Mössbauer parameters", "of": {"nucleus": "119Sn"}, "method": {"name": "r²SCAN", "program": "dft", "known_error": "In our tests its isomer shifts missed 27 measured ones by 0.12 mm/s on average, and its splittings were typically a quarter off, and too large for tin(II)."}, "notes": ["The parameters are for atoms at rest. Velocities are for the γ ray of 23.87 keV. The splitting has the sign of eQVzz, for the excited level's tabulated quadrupole moment Q of −132 mb (Stone, IAEA, INDC(NDS)-0833, 2021). A site's number counts its element's sites in the structure's order.", "The isomer shift is against CaSnO₃ or SnO₂, from the density at the nucleus by a straight line that is fitted to the measured shifts of 27 sites. How well it ranks similar crystals hasn't been tested.", "Spin–orbit coupling is left out, which can move the gradients at and beside Sn. In our tests it moved some heavy elements' by next to nothing, and Bi's in Bi₂Se₃ by over half.", "The remaining notes are on the crystal's structure and ground state.", "r²SCAN puts grey tin, the reference for Sn, about 0.1 eV per atom too far below white tin, the metal (against the real difference in Mehl et al., arXiv:2010.07168). So a metal's formation energy can be about 0.1 eV too high for each Sn atom, as our fit to measured intermetallics also finds, with a wide scatter. That changes its energy above the hull only where elemental Sn is a competing phase."], "structure": {"cell": {"a": 4.911, "c": 10.944}, "sites": [["Ba", "2g", 0, 0.5, 0.2393], ["Pd", "1a", 0, 0, 0], ["Ga", "1b", 0.5, 0.5, 0], ["Ga", "2g", 0, 0.5, 0.6307], ["Sn", "1c", 0.5, 0.5, 0.5], ["Sn", "1d", 0, 0, 0.5], ["Sn", "2g", 0, 0.5, 0.8807]], "relaxed_in": "r²SCAN", "starting_structure": "a calculated one from the Alexandria database"}, "values": {"sites": {"Sn1": {"isomer_shift_mm_per_s": 2.44, "quadrupole_splitting_mm_per_s": 1.13, "Vzz_1e21_V_per_m2": -13.6, "asymmetry": 0, "Vzz_axis": "along c"}, "Sn2": {"isomer_shift_mm_per_s": 2.42, "quadrupole_splitting_mm_per_s": 1.31, "Vzz_1e21_V_per_m2": -15.8, "asymmetry": 0, "Vzz_axis": "along c"}, "Sn3": {"isomer_shift_mm_per_s": 1.93, "quadrupole_splitting_mm_per_s": 1.09, "Vzz_1e21_V_per_m2": -13.1, "asymmetry": 0.1, "Vzz_axis": "at right angles to c"}}, "mean_isomer_shift_mm_per_s": 2.18}, "ground_state": {"method": "r²SCAN", "program": "dft", "energy_above_hull_meV_per_atom": 84, "magnetic_order": "none"}, "notes_on_the_results": {"notes": ["By Löwdin's projections, Sn1's valence shell holds 1.40 s and 2.47 p electrons, of which the p orbital along the axis of Vzz holds 0.94 electrons, and the two across it 0.76 each on average; Sn2's valence shell holds 1.40 s and 2.46 p electrons, of which the p orbital along the axis of Vzz holds 0.95 electrons, and the two across it 0.76 each on average; Sn3's valence shell holds 1.28 s and 2.71 p electrons, of which the p orbital along the axis of Vzz holds 1.04 electrons, and the two across it 0.83 each on average. These counts move charge from anions to cations, so they compare only between sites with like neighbours, and to about 0.03 electron. In our tests such counts followed large changes of a gradient, but not always those of about 10%. In a few test crystals an s electron was worth about +3.6 mm/s of shift, and a p electron −0.4."]}, "run_times": {"this_property": ["r²SCAN single point with electric field gradients (10 atoms, 1,440 k-points): 25 s on 16 vCPUs (AMD EPYC).", "r²SCAN single point with electric field gradients (10 atoms, 648 k-points): 59 s on 4 vCPUs (Intel Xeon).", "r²SCAN single point (10 atoms, 384 k-points): 72 s on 4 vCPUs (Intel Xeon).", "Together these used 15 vCPU-minutes."]}}